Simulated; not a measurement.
{"formula": "Sr2LaIrO6", "space_group": "P2_1/c", "property": "phonon spectrum", "method": {"name": "harmonic phonons by finite displacements in r²SCAN", "program": "Our DFT code for the forces and phonopy 4.13 for the interpolation, with our own scripts for the force constants and sums", "known_error": "In our tests of r²SCAN, 11 of 136 crystals with a measured structure had an imaginary mode, and in 7 crystals whose lowest mode was at 20i to 73i cm⁻¹, VASP's lay within 9 cm⁻¹ of it."}, "notes": ["The force constants are from frozen waves at 8 distinct wavevectors, on a superlattice that is at least 11 Å across.", "The electrons are smeared by 0.15 eV, which weakens any anomaly that comes from the Fermi surface.", "The zone's boundary is listed only where a wave doubles the cell.", "The k-points can move a metal's low modes far: in our tests a denser mesh raised one by half in one metal, and made a large imaginary one real in another.", "The spectrum is that of this magnetic state, and weak moments that the real metal lacks could hide an instability.", "The dispersion's lines are in the reciprocal axes of the conventional cell, and run from Γ up to the wave that doubles the primitive cell. A point with * is interpolated, which is least sure for the lowest branches, and can make a real mode imaginary.", "A negative frequency is an imaginary one.", "Wavevectors q are in the reciprocal axes of the conventional cell.", "The values leave out spin–orbit coupling.", "The remaining notes are on the crystal's structure and ground state.", "Without a U, r²SCAN can turn an insulating oxide or halide with moments into a metal.", "The magnetic orders were compared without spin–orbit coupling, which is strong on Ir, and can change which is lowest.", "r²SCAN can give a metal moments that are too large, or that the real one lacks, and can choose the wrong order."], "caution": "Some of these results are doubtful; see the notes after them.", "values": {"has_imaginary_modes": true, "most_imaginary_frequency_cm-1": -218, "most_imaginary_at": "q = (1/2, 1/2, 0)", "highest_frequency_cm-1": 721, "optical_frequencies_at_gamma_cm-1": [69, 79, 84, 90, 100, 102, 105, 107, 112, 112, 121, 123, 136, 140, 143, 151, 158, 170, 171, 176, 177, 179, 189, 197, 199, 225, 251, 270, 288, 291, 303, 304, 307, 310, 320, 325, 339, 341, 353, 356, 358, 369, 373, 374, 387, 404, 482, 492, 502, 505, 516, 526, 529, 537, 544, 641, 721], "frequencies_at_zone_boundary_cm-1": {"q = (1/2, 1/2, 0)": [-218, -218, 52, 52, 71, 71, 85, 85, 90, 90, 94, 94, 107, 107, 113, 113, 133, 133, 147, 147, 161, 161, 170, 170, 181, 181, 190, 190, 197, 197, 226, 226, 295, 295, 305, 305, 306, 306, 319, 319, 349, 349, 353, 353, 357, 357, 405, 405, 408, 408, 507, 507, 514, 514, 535, 535, 551, 551, 666, 666], "q = (0, 1/2, 1/2)": [-177, -177, 49, 49, 75, 75, 83, 83, 91, 91, 95, 95, 121, 121, 139, 139, 142, 142, 151, 151, 156, 156, 158, 158, 170, 170, 182, 182, 209, 209, 238, 238, 277, 277, 307, 307, 318, 318, 325, 325, 347, 347, 354, 354, 361, 361, 376, 376, 403, 403, 478, 478, 531, 531, 546, 546, 558, 558, 695, 695], "q = (1/2, 1/2, 1/2)": [-158, -158, 60, 60, 63, 63, 91, 91, 97, 97, 101, 101, 103, 103, 110, 110, 124, 124, 125, 125, 165, 165, 171, 171, 181, 181, 195, 195, 199, 199, 242, 242, 286, 286, 306, 306, 306, 306, 321, 321, 348, 348, 356, 356, 370, 370, 402, 402, 408, 408, 508, 508, 510, 510, 519, 519, 538, 538, 661, 661], "q = (1/2, 0, 0)": [-89, 31, 51, 51, 85, 87, 88, 91, 96, 99, 106, 108, 109, 118, 132, 137, 138, 141, 145, 146, 152, 160, 160, 164, 166, 177, 177, 190, 222, 231, 265, 274, 275, 291, 299, 312, 315, 318, 319, 322, 336, 346, 352, 358, 361, 362, 363, 384, 408, 409, 488, 492, 532, 535, 544, 546, 557, 557, 694, 695], "q = (0, 1/2, 0)": [20, 20, 61, 61, 79, 79, 86, 86, 90, 90, 104, 104, 108, 108, 129, 129, 139, 139, 151, 151, 160, 160, 167, 167, 181, 181, 192, 192, 223, 223, 233, 233, 279, 279, 299, 299, 316, 316, 334, 334, 343, 343, 358, 358, 370, 370, 384, 384, 401, 401, 486, 486, 521, 521, 534, 534, 557, 557, 689, 689], "q = (0, 0, 1/2)": [42, 42, 49, 49, 90, 90, 96, 96, 106, 106, 115, 115, 123, 123, 126, 126, 135, 135, 147, 147, 154, 154, 178, 178, 191, 191, 192, 192, 225, 225, 283, 283, 293, 293, 300, 300, 321, 321, 339, 339, 354, 354, 363, 363, 367, 367, 379, 379, 416, 416, 502, 502, 516, 516, 530, 530, 544, 544, 697, 697], "q = (1/2, 0, 1/2)": [60, 60, 64, 64, 78, 78, 92, 92, 98, 98, 101, 101, 123, 123, 127, 127, 142, 142, 150, 150, 169, 169, 170, 170, 180, 180, 188, 188, 224, 224, 282, 282, 285, 285, 308, 308, 318, 318, 326, 326, 341, 341, 353, 353, 370, 370, 390, 390, 408, 408, 498, 498, 518, 518, 535, 535, 556, 556, 689, 689]}, "dispersion_cm-1": {"(ζ, 0, 0)": {"ζ = 0": [0, 0, 0, 69, 79, 84, 90, 100, 102, 105, 107, 112, 112, 121, 123, 136, 140, 143, 151, 158, 170, 171, 176, 177, 179, 189, 197, 199, 225, 251, 270, 288, 291, 303, 304, 307, 310, 320, 325, 339, 341, 353, 356, 358, 369, 373, 374, 387, 404, 482, 492, 502, 505, 516, 526, 529, 537, 544, 641, 720], "ζ = 1/4*": [28, 46, 48, 62, 78, 79, 94, 95, 103, 103, 107, 109, 112, 121, 126, 132, 134, 144, 150, 154, 155, 157, 173, 177, 182, 183, 188, 189, 225, 240, 274, 277, 291, 298, 305, 305, 310, 315, 323, 338, 340, 349, 352, 357, 358, 366, 368, 387, 403, 440, 485, 504, 521, 522, 527, 538, 548, 548, 676, 707], "ζ = 1/2": [-89, 31, 51, 51, 85, 87, 88, 91, 96, 99, 106, 108, 109, 118, 132, 137, 138, 141, 145, 146, 152, 160, 160, 164, 166, 177, 177, 190, 222, 231, 265, 274, 275, 291, 299, 312, 315, 318, 319, 322, 336, 346, 352, 358, 361, 362, 363, 384, 408, 409, 488, 492, 532, 535, 544, 546, 557, 557, 694, 695]}, "(0, ζ, 0)": {"ζ = 0": [0, 0, 0, 69, 79, 84, 90, 100, 102, 105, 107, 112, 112, 121, 123, 136, 140, 143, 151, 158, 170, 171, 176, 177, 179, 189, 197, 199, 225, 251, 270, 288, 291, 303, 304, 307, 310, 320, 325, 339, 341, 353, 356, 358, 369, 373, 374, 387, 404, 482, 492, 502, 505, 516, 526, 529, 537, 544, 641, 720], "ζ = 1/4*": [32, 36, 59, 62, 76, 79, 89, 93, 94, 104, 106, 113, 117, 120, 125, 125, 134, 139, 156, 157, 160, 166, 169, 177, 181, 185, 191, 197, 223, 237, 269, 277, 278, 289, 294, 307, 309, 323, 325, 340, 341, 345, 356, 361, 366, 368, 372, 389, 401, 426, 483, 496, 516, 517, 530, 537, 548, 551, 668, 708], "ζ = 1/2": [20, 20, 61, 61, 79, 79, 86, 86, 90, 90, 104, 104, 108, 108, 129, 129, 139, 139, 151, 151, 160, 160, 167, 167, 181, 181, 192, 192, 223, 223, 233, 233, 279, 279, 299, 299, 316, 316, 334, 334, 343, 343, 358, 358, 370, 370, 384, 384, 401, 401, 486, 486, 521, 521, 534, 534, 557, 557, 689, 689]}, "(0, 0, ζ)": {"ζ = 0": [0, 0, 0, 69, 79, 84, 90, 100, 102, 105, 107, 112, 112, 121, 123, 136, 140, 143, 151, 158, 170, 171, 176, 177, 179, 189, 197, 199, 225, 251, 270, 288, 291, 303, 304, 307, 310, 320, 325, 339, 341, 353, 356, 358, 369, 373, 374, 387, 404, 482, 492, 502, 505, 516, 526, 529, 537, 544, 641, 720], "ζ = 1/4*": [22, 25, 52, 59, 68, 87, 90, 105, 106, 107, 108, 116, 119, 120, 126, 132, 135, 139, 148, 155, 161, 164, 175, 183, 183, 185, 197, 197, 223, 240, 275, 288, 289, 298, 301, 304, 319, 319, 333, 337, 347, 355, 359, 360, 368, 370, 377, 385, 396, 459, 496, 505, 505, 525, 528, 530, 532, 545, 664, 716], "ζ = 1/2": [42, 42, 49, 49, 90, 90, 96, 96, 106, 106, 115, 115, 123, 123, 126, 126, 135, 135, 147, 147, 154, 154, 178, 178, 191, 191, 192, 192, 225, 225, 283, 283, 293, 293, 300, 300, 321, 321, 339, 339, 354, 354, 363, 363, 367, 367, 379, 379, 416, 416, 502, 502, 516, 516, 530, 530, 544, 544, 697, 697]}}, "density_of_states": {"bin_width_cm-1": 40, "percent_of_modes": [1, 6, 14, 12, 12, 4, 2, 10, 10, 7, 3, 0, 5, 8, 0, 0, 1, 2], "percent_imaginary": 1.9}, "mean_frequency_cm-1": null, "zero_point_energy_meV_per_atom": null, "vibrational_entropy_J_per_K_mol_atoms": null, "isochoric_heat_capacity_J_per_K_mol_atoms": null}, "structure": {"cell": {"a": 5.883, "b": 5.994, "c": 10.114, "beta": 124.29}, "sites": [["Sr", "4e", 0.2676, 0.0473, 0.7526], ["La", "2a", 0, 0, 0], ["Ir", "2d", 0.5, 0, 0.5], ["O", "4e", 0.1835, 0.0284, 0.2761], ["O", "4e", 0.279, 0.6878, 0.0463], ["O", "4e", 0.3702, 0.2296, 0.0528]], "relaxed_in": "r²SCAN", "starting_structure": "a calculated one from the Alexandria database"}, "ground_state": {"method": "r²SCAN", "program": "our DFT code", "energy_above_hull_meV_per_atom": 34, "magnetic_order": "ferromagnetic"}, "notes_on_the_results": {"notes": ["The imaginary modes weren't calculated again with more k-points, although too few can make one where the bands are steep.", "There are imaginary modes at 4 of the 8 wavevectors that were calculated. The lowest calculated mode is 218i cm⁻¹ at q = (1/2, 1/2, 0). It has 88% of its kinetic energy on O. O moves furthest. So in r²SCAN the crystal would distort at 0 K, but that functional can invent such a mode in a magnetic metal. In our test it gave a stable ferromagnet (hcp Co) a mode of about 250i cm⁻¹ in two codes, where PBEsol has a real one at 266 cm⁻¹.", "The sums over the modes don't count as values, since they need every mode to be real. With every imaginary mode, which is 1.9% of all, taken as a real one of the same size, the sums over the zone give a mean frequency of 269 cm⁻¹, a zero-point energy of 50.1 meV per atom, and at 298 K an entropy of 26.0 and a heat capacity of 21.1 J/(K·mol of atoms). The lowest gap in the spectrum runs from 569 to 641 cm⁻¹.", "It's calculated as a metal, without LO–TO splitting, so if the real crystal has a gap, the top of each band of modes may be too low.", "The forces are those of its calculated ferromagnetic order at 0 K.", "The remaining notes are on the crystal's structure and ground state.", "By the formula's charges, its Ir has four 5d electrons, and in an octahedron spin–orbit coupling usually leaves such an ion with no moment (J = 0). So the real crystal may well have no moments on Ir, and no order of them. In our tests K₂OsBr₆ and Ba₂YIrO₆ kept their moments even with the coupling, though both are really non-magnetic (Warzanowski et al., doi:10.1103/PhysRevB.108.125120, 2023; and Hammerath et al., arXiv:1707.06027, 2017)."]}, "run_times": {"this_property": ["Our DFT code, r²SCAN single point, 145 runs (spin-polarised): from 54 s (20 atoms, 192 k-points) to 8.0 min (40 atoms, 96 k-points) on 16 vCPUs, summing to 9.3 h.", "phonopy, phonon spectrum and thermal properties from given force constants (20 atoms): 3 s on 4 vCPUs (AMD EPYC).", "phonopy, phonon density of states from given force constants (20 atoms): 2 s on 4 vCPUs (AMD EPYC).", "phonopy, phonon dispersion from given force constants (20 atoms): 2 s on 4 vCPUs (AMD EPYC).", "Together these used 149 vCPU-hours."]}}